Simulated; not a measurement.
{"formula": "ZrNiC", "space_group": "P-62m", "property": "relaxed structure and formation energy", "method": {"name": "r²SCAN", "program": "dft", "known_error": "On alloys and other crystals with few anions or none in our tests, it missed measured formation enthalpies by 0.05 eV per atom and volumes by 1.5% on average. Its competing phases and elements may have used any of our builds. Put on one zero, their energies agreed within 0.13 meV per atom in nine of ten, but about one magnetic run in fifty ended in another state."}, "notes": ["The hull is built from a list of measured and predicted phases of these elements, in the same method. Most of those were relaxed by a learned potential and then loosely by DFT, which in a few left the potential's cell as it was.", "In our tests the cohesive energies of 22 transition metals missed by 0.4 eV per atom on average, and a compound carries its elements' errors in proportion.", "The states at the Fermi level are averaged over about 0.1 eV.", "A label such as C1 counts that element's sites, in the structure's order.", "Our list of phases has no other structure of this formula, so none was compared."], "structure": {"cell": {"a": 5.966, "c": 3.336}, "sites": [["Zr", "3f", 0.4017, 0, 0], ["Ni", "3g", 0.7496, 0, 0.5], ["C", "1a", 0, 0, 0], ["C", "2d", "1/3", "2/3", 0.5]], "relaxed_in": "r²SCAN", "before_relaxation": {"source": "a guess, made by putting other elements into a known structure and scaling its cell", "space_group": "P-62m", "cell": {"a": 5.707, "c": 3.517}, "sites": [["Zr", "3f", 0.4351, 0, 0], ["Ni", "3g", 0.7572, 0, 0.5], ["C", "1a", 0, 0, 0], ["C", "2d", "1/3", "2/3", 0.5]]}}, "values": {"formation_energy_eV_per_atom": -0.341, "energy_above_hull_meV_per_atom": 327, "cohesive_energy_eV_per_atom": 6.33, "band_gap_eV": 0.0, "states_at_fermi_level_per_eV_per_atom": 0.19, "unenhanced_sommerfeld_coefficient_mJ_per_K2_per_mol_of_atoms": 0.46, "density_g_per_cm3": 7.84, "volume_Å3_per_atom": 11.43, "magnetic_order": "none", "dimensions_of_bonding": 3, "is_polar": false, "nearest_neighbours_Å": {"Ni–C": 2.24, "Zr–C": 2.4}, "neighbours": {"Zr": "5 C (1 at 2.40 and 4 at 2.47 Å), 6 Ni (2 at 2.66 and 4 at 2.68 Å) and 4 Zr at 3.15 Å", "Ni": "4 C (2 at 2.24 and 2 at 2.28 Å), 2 Ni at 2.59 Å and 6 Zr (2 at 2.66 and 4 at 2.68 Å) [NiC₄ tetrahedron, angles 96 to 116°]", "C1": "6 Ni at 2.24 Å and 3 Zr at 2.40 Å", "C2": "3 Ni at 2.28 Å and 6 Zr at 2.47 Å"}, "lowest_mixture_of_other_formulas": [{"formula": "ZrC", "space_group": "Fm-3m", "share_of_atoms": 0.667, "formation_energy_eV_per_atom": -1.003, "structure_is_from": "the Materials Project"}, {"formula": "Ni", "share_of_atoms": 0.333}], "energy_above_that_mixture_meV_per_atom": 327}, "notes_on_the_results": {"notes": ["DFT reaches this structure both by itself and after a learned potential has taken the relaxation's first steps. No distortion of lower symmetry was looked for, except any that an order of spins or orbitals brings, so the crystal may be unstable against one.", "Through its 5 C, Zr shares edges with 6 Zr and 6 Ni, and corners with 10 Zr (Zr–C–Zr 120 to 137°) and 6 Ni. Through its 4 C, Ni shares edges with 6 Zr and 2 Ni, and corners with 6 Zr and 10 Ni (Ni–C–Ni 96 to 141°).", "The formation energy is relative to ω-Zr (lower in r²SCAN than its usual form), ferromagnetic fcc Ni and graphite.", "No lower state came from starting with parallel spins.", "It has no gap, as the valence and conduction bands overlap, by at least 0.53 eV."]}, "run_times": {"relaxation_and_ground_state": ["The learned potential PET-OMat, first guess at the structure, which DFT may not use (9 atoms): 13 s on 4 vCPUs (AMD EPYC).", "r²SCAN single point, 6 runs (9 atoms): from 9 s (396 k-points, light settings) to 18 s (1,215 k-points) on 4 vCPUs (AMD EPYC), summing to 80 s.", "r²SCAN relaxation, 3 runs (9 atoms): from 23 s (539 k-points, 5 steps) to 26 s (200 k-points, spin-polarised, 6 steps) on 4 vCPUs (AMD EPYC), summing to 74 s.", "r²SCAN single point with band energies, 3 runs (9 atoms, 588 k-points): from 13 s (bands at 14 k-points) to 29 s (bands at 196 k-points) on 4 vCPUs (AMD EPYC), summing to 57 s.", "r²SCAN single point with band energies (9 atoms, 588 k-points, bands at 551 k-points): 16 s on 16 vCPUs (AMD EPYC).", "Together these used 19 vCPU-minutes."]}}